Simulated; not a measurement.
{"formula": "ZnTiSb2O6", "space_group": "P1", "property": "electronic permittivity and Born charges", "method": {"name": "HSE06 perturbation theory, with the ions held, on the structure from r²SCAN", "program": "dft", "known_error": "In our tests of HSE06 on 19 crystals without moments, the electronic permittivity was typically 2% from the measured one, and at worst 35% too low."}, "notes": ["The indices and the reflectance, at normal incidence, hold well below the gap and above the vibrations, and the polarisability is by Clausius and Mossotti's relation. A single permittivity is a mean over directions, and the single index and the reflectance follow from the mean electronic permittivity. The principal indices are listed lowest first, and the birefringence is their spread.", "Tensors have x along a and y in the plane of a and b, and a Born tensor is that of the atom at its site's listed position, with a row for each direction of the field. An element's sites are numbered in the structure's order.", "The structure's stability wasn't tested in HSE06.", "The values leave out spin–orbit coupling.", "The remaining notes are on the crystal's structure and ground state.", "The gap in r²SCAN is typically 20 to 30% too narrow, by our tests."], "values": {"electronic_permittivity": 4.69, "refractive_index": 2.17, "principal_refractive_indices": [2.09, 2.173, 2.23], "birefringence": 0.139, "reflectance_below_the_gap": 0.135, "electronic_polarisability_Å3_per_formula_unit": 17.9, "electronic_permittivity_tensor": [[4.76, 0.04, -0.28], [0.04, 4.72, 0.02], [-0.28, 0.02, 4.58]], "born_charges_e": [{"site": "Zn", "mean": 2.6, "tensor": [[2.63, -0.04, -0.24], [-0.02, 2.59, 0.34], [-0.26, 0.28, 2.58]]}, {"site": "Ti", "mean": 4.38, "tensor": [[3.96, 0.28, -0.46], [-0.4, 4.21, -0.36], [-0.17, 0.12, 4.96]]}, {"site": "Sb1", "mean": 4.21, "tensor": [[4.16, 0.77, -0.5], [0.72, 4.79, 0.61], [-0.66, 0.49, 3.66]]}, {"site": "Sb2", "mean": 3.72, "tensor": [[4.63, -0.52, 0.15], [-0.11, 3.31, -0.68], [0.05, -0.84, 3.22]]}, {"site": "O1", "mean": -2.25, "tensor": [[-2.6, -0.46, -0.67], [0.06, -2.13, 0.74], [-0.91, 0.37, -2.02]]}, {"site": "O2", "mean": -2.38, "tensor": [[-2.6, -0.62, 0.15], [-0.58, -2.4, -0.21], [0.4, -0.41, -2.15]]}, {"site": "O3", "mean": -2.34, "tensor": [[-2.64, -0.36, 0.37], [-0.08, -2.43, -0.02], [0.22, 0.21, -1.94]]}, {"site": "O4", "mean": -2.59, "tensor": [[-2.17, 0.78, 0.07], [0.49, -3.52, -1.37], [0.02, -1.18, -2.08]]}, {"site": "O5", "mean": -2.77, "tensor": [[-2.35, 0.27, 0.76], [0.25, -1.66, 0.39], [0.84, 0.51, -4.3]]}, {"site": "O6", "mean": -2.57, "tensor": [[-3.01, -0.11, 0.36], [-0.35, -2.76, 0.56], [0.46, 0.46, -1.92]]}]}, "structure": {"cell": {"a": 5.383, "b": 5.403, "c": 5.868, "alpha": 116.13, "beta": 113.65, "gamma": 91.84}, "sites": [["Zn", "1a", 0, 0, 0], ["Ti", "1a", 0.4858, 0.4484, 0.9703], ["Sb", "1a", 0.3461, 0.7213, 0.5621], ["Sb", "1a", 0.8652, 0.3061, 0.5548], ["O", "1a", 0.1335, 0.2289, 0.8601], ["O", "1a", 0.1585, 0.258, 0.4075], ["O", "1a", 0.178, 0.6877, 0.8367], ["O", "1a", 0.6268, 0.1341, 0.8705], ["O", "1a", 0.6402, 0.6235, 0.3508], ["O", "1a", 0.6665, 0.6425, 0.8399]], "relaxed_in": "r²SCAN", "starting_structure": "a calculated one from the Alexandria database"}, "ground_state": {"method": "r²SCAN", "program": "dft", "energy_above_hull_meV_per_atom": 77, "magnetic_order": "none"}, "run_times": {"this_property": ["HSE06 single point (10 atoms, 36 k-points): 9 s on 16 vCPUs (AMD EPYC).", "HSE06 DFPT permittivity and Born charges with their ground state (10 atoms, 36 k-points, further k-points of its own for the field's response): 38 s on 16 vCPUs (AMD EPYC).", "Together these used 13 vCPU-minutes."]}}